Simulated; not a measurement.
{"formula": "V14MoRu", "space_group": "P4/mmm", "property": "electric field gradients and quadrupole couplings", "method": {"name": "r²SCAN", "program": "dft", "known_error": "In our tests on 74 crystals, none a known magnet or with a U, 83 quadrupole couplings lay typically 10% from the measured ones, but small ones can be far off, and in four salts with nearly degenerate d orbitals Fe's Mössbauer splittings were mostly 1.6 to 3 times too large."}, "notes": ["The gradients are those of the magnetic state, whose order, uneven filling of the orbitals or slight distortion can give a site a gradient or an asymmetry that the structure's symmetry forbids. An NQR line leaves out the hyperfine field of that order, which would split it.", "The remaining notes are on the crystal's structure and ground state.", "r²SCAN can give a metal moments that are too large, or that the real one lacks, and can choose the wrong order."], "caution": "Some of these results are doubtful; see the notes after them.", "values": {"sites": null}, "structure": {"cell": {"a": 5.979, "c": 5.991}, "sites": [["V", "1a", 0, 0, 0], ["V", "1c", 0.5, 0.5, 0], ["V", "2e", 0, 0.5, 0.5], ["V", "2f", 0, 0.5, 0], ["V", "8r", 0.2513, 0.2513, 0.2487], ["Mo", "1b", 0, 0, 0.5], ["Ru", "1d", 0.5, 0.5, 0.5]], "relaxed_in": "r²SCAN", "starting_structure": "a calculated one from the Alexandria database"}, "ground_state": {"method": "r²SCAN", "program": "dft", "energy_above_hull_meV_per_atom": 13, "magnetic_order": "ferromagnetic"}, "notes_on_the_results": {"notes": ["The gradients are for atoms at rest. Vzz is the tensor's principal value of largest size, in 10²¹ V/m², and η its asymmetry. C_Q is the size of eQVzz/h, for ⁵¹V, which has spin 7/2 and Q = −52 mb (Stone, IAEA, INDC(NDS)-0833, 2021). A site's number counts its element's sites in the structure's order. None is given as a value, since a gradient at V didn't settle.", "At V1, Vzz = +0.134 along c and η = 0, so ⁵¹V has C_Q = 0.168 MHz and its highest NQR line at 0.036 MHz. A coarser mesh of k-points changes it by 7%.", "At V2, Vzz = +1.76 along c and η = 0, so ⁵¹V has C_Q = 2.21 MHz and its highest NQR line at 0.474 MHz.", "At V3, Vzz = +1.63 at right angles to c and η = 0.23, so ⁵¹V has C_Q = 2.05 MHz and its highest NQR line at 0.437 MHz.", "The gradient at V4 didn't settle, since its Vzz of about +0.20 changes by 0.07 on a coarser mesh of k-points.", "At V5, Vzz = −0.65 at 54° to its shortest bond (to V) and η = 0.74, so ⁵¹V has C_Q = 0.811 MHz and its highest NQR line at 0.164 MHz. A coarser mesh of k-points changes it by 6%.", "By Löwdin's projections, V2's d orbitals hold 4.04 electrons, and dxy + dx²−y² − (dxz + dyz)/2 − dz² is −0.01, with z along the axis of Vzz; V3's d orbitals hold 4.01 electrons, and dxy + dx²−y² − (dxz + dyz)/2 − dz² is +0.01, with z along the axis of Vzz; V5's d orbitals hold 4.00 electrons, and dxy + dx²−y² − (dxz + dyz)/2 − dz² is +0.07, with z along the axis of Vzz. These counts move charge from anions to cations, so they compare only between sites with like neighbours, and to about 0.03 electron. A positive imbalance makes Vzz more positive, but uneven p orbitals, which aren't counted, often outweigh it.", "Vzz at other sites: Mo −1.39, Ru −0.63.", "At another element's site that isn't called unsure, a coarser mesh of k-points may change the gradient by up to a quarter, or by 0.04 × 10²¹ V/m² where it is small."]}, "run_times": {"this_property": ["r²SCAN single point with electric field gradients, 2 runs (16 atoms, spin-polarised): 59 s (432 k-points) and 89 s (864 k-points) on 16 vCPUs (AMD EPYC).", "r²SCAN single point (16 atoms, 1,024 k-points, spin-polarised): 2.0 min on 16 vCPUs (AMD EPYC).", "Together these used 71 vCPU-minutes."]}}